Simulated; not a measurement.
{"formula": "RuRh2Pt", "space_group": "P4/mmm", "property": "Mössbauer parameters", "of": {"nucleus": "99Ru"}, "method": {"name": "r²SCAN", "program": "dft", "known_error": "In our tests its isomer shifts missed 11 measured ones by 0.06 mm/s on average, of a range of 1.9."}, "notes": ["The parameters are for atoms at rest. Velocities are for the γ ray of 89.4 keV. The coupling is eQVzz, for the excited level's tabulated quadrupole moment Q of +231 mb (Stone, IAEA, INDC(NDS)-0833, 2021).", "The isomer shift is against Ru metal, from the density at the nucleus by a straight line that is fitted to the measured shifts of 11 sites. Four of those are complex ions, which we calculated in salts of our own choice. We haven't compared this nucleus's calculated couplings with measured ones.", "Spin–orbit coupling is left out, which can move the gradients at and beside Pt. In our tests it moved some heavy elements' by next to nothing, and Bi's in Bi₂Se₃ by over half."], "structure": {"cell": {"a": 2.698, "c": 7.717}, "sites": [["Ru", "1a", 0, 0, 0], ["Rh", "2h", 0.5, 0.5, 0.2382], ["Pt", "1b", 0, 0, 0.5]], "relaxed_in": "r²SCAN", "starting_structure": "a calculated one from the Alexandria database"}, "values": {"sites": {"Ru": {"isomer_shift_mm_per_s": 0.0, "quadrupole_coupling_mm_per_s": -0.13, "Vzz_1e21_V_per_m2": -1.73, "asymmetry": 0, "Vzz_axis": "along c"}}}, "ground_state": {"method": "r²SCAN", "program": "dft", "energy_above_hull_meV_per_atom": 0, "magnetic_order": "none"}, "notes_on_the_results": {"notes": ["By Löwdin's projections, Ru's d orbitals hold 7.12 electrons, and dxy + dx²−y² − (dxz + dyz)/2 − dz² is −0.02, with z along the axis of Vzz. These counts move charge from anions to cations, so they compare only between sites with like neighbours, and to about 0.03 electron. A positive imbalance makes Vzz more positive, but uneven p orbitals, which aren't counted, often outweigh it."]}, "run_times": {"this_property": ["r²SCAN single point with electric field gradients (4 atoms, 17,640 k-points): 17 s on 16 vCPUs (AMD EPYC).", "r²SCAN single point with electric field gradients (4 atoms, 6,776 k-points): 24 s on 4 vCPUs (AMD EPYC).", "r²SCAN single point (4 atoms, 3,468 k-points): 15 s on 4 vCPUs (AMD EPYC).", "Together these used 7.1 vCPU-minutes."]}}